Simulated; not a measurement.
{"material": "amorphous SiO₂/largely crystalline HfO₂ with an oxide layer of 75% La and 25% Ac", "family": "dipole layers between amorphous silica and largely crystalline hafnia", "design": {"dopant": "Ac", "codopant": "La", "share": 75}, "added_cations_1e14_per_cm2": {"Ac": 1.81, "La": 5.44}, "method": "Learned potentials made this structure. NEP89 quenched the two films, and PET-MAD relaxed them, and then, with every mass set to 25 u, melted the middle of the stack at 5000 K, held it at 3200 K for 4.5 ps, cooled it to 1400 K in 9 ps and then to 100 K, and relaxed it. r²SCAN at 500 eV (PAW, Γ point, dipole correction) then relaxed it for up to 12 steps, towards 0.12 eV/Å. Atoms tagged 0 stayed where the potentials put them, and those tagged 2 moved as one body. The undoped stacks' and crystalline oxides' values were calculated beforehand in the DFT code, with the same PAW files. A threshold shift is the vacuum step of a blank, which is the same stack with a layer of HfO₂, less this stack's.", "check_against_measurements": "This method missed its check: for six elements, differences between mean shifts were 0.32 V off, where 0.25 was allowed and predicting no change gives 0.44. That supports a large change's direction, and not its size. The other quantities are unchecked. No measured shift was compared for Ac.", "limits": "There is no silicon channel, gate metal or fixed charge, and the layer was put at the interface by hand. The potentials have no explicit long-range electrostatics. PET-MAD's energies favour large dipoles more than r²SCAN's do, so it probably exaggerates differences between layers. The slab's free faces can set its gap. The melt's height is fixed by an assumed volume for each oxide, which the added thickness mostly repeats.", "note": "This is one small glass. Its step scatters from glass to glass by 0.6 to 1.2 V, depending on the layer, so only the mean of many is a prediction. A state's shares are as the DFT code divides it among the atoms, and another division would give other shares.", "zero_of_the_shifts": "The blank only adds HfO₂ to HfO₂, which should shift nothing, yet its vacuum step lies 0.26 ± 0.05 V from that of the stack with no layer, for an unknown cause. So the zero of these shifts is unsure by about that much, and those from the blank were mostly more negative than the measured ones.", "threshold_shift_of_all_cells_V": {"mean": -0.598, "standard_error": 0.068, "cells": 128, "mean_from_the_stack_with_no_layer": -0.333}, "r2SCAN": {"vacuum_step_hafnia_less_silica_eV": -1.137, "slab_gap_eV": 4.008, "highest_filled_state_shares": {"Si": 0.0, "O": 0.95, "Hf": 0.03, "La": 0.01, "Ac": 0.01}, "lowest_empty_state_shares": {"Si": 0.0, "O": 0.42, "Hf": 0.58, "La": 0.0, "Ac": 0.0}, "threshold_shift_V": -0.389, "largest_force_left_eV_per_angstrom": 0.069, "dopants": {"Ac": {"effective_coordination_number": 6.71, "oxygen_bond_angstrom": 2.547, "share_of_its_oxygens_on_Si": 0.14, "share_of_its_oxygens_on_Hf": 0.79}, "La": {"effective_coordination_number": 5.21, "oxygen_bond_angstrom": 2.42, "share_of_its_oxygens_on_Si": 0.48, "share_of_its_oxygens_on_Hf": 0.52}}, "Si_O_Si_bridges": 42, "oxygens_on_one_Si": 12, "O_O_bonds": 0}, "structure_from_the_learned_potentials": {"cell_angstrom": [10.5, 10.5, 30.0], "elements": "Si Si O O Si O Si O Si Si O O O O O O Si O O Si O O Si O O O O O Si O O O O Si O O Si Si O O Si O Si Si O O Si Si O O O O O O Si O O O O O O O Si O O Si O Si Si O O Si O O O Hf Hf O Hf Hf O Hf Hf O O O O O O Hf O O O O O O O O O Hf Hf O O O Hf Hf O O O Hf O O O O Hf O Hf O O Hf Hf O Hf Hf Hf Hf O O O O O Hf O Hf O O O O O Hf O O O Hf La O O O La O O La Ac O O Ac O La La O La O O O", "tags": "10101111000111100010000110110000000110011110001110101001110001100001000111221222111212212211122122212112111212222121112212112121112222112121112211111111111111111111", "positions_angstrom": [[0.86, 3.853, 11.959], [3.743, 7.962, 6.32], [7.219, 8.587, 12.404], [6.683, 7.696, 8.215], [9.568, 6.141, 11.931], [1.287, 7.788, 9.715], [5.974, 8.384, 11.358], [2.714, 5.635, 9.414], [7.82, 4.75, 7.373], [2.595, 2.684, 7.65], [5.491, 1.182, 6.487], [1.463, 9.741, 12.377], [2.452, 3.456, 11.913], [7.166, 1.935, 12.232], [6.181, 9.583, 10.244], [7.615, 5.301, 8.892], [2.109, 6.927, 8.63], [10.08, 1.79, 8.486], [6.216, 6.928, 10.603], [6.416, 6.373, 9.1], [4.412, 10.348, 8.449], [3.906, 3.559, 7.969], [4.159, 0.345, 6.912], [8.481, 8.715, 14.817], [4.522, 8.45, 12.02], [9.396, 4.462, 7.21], [3.815, 5.556, 12.723], [4.766, 1.087, 11.035], [6.806, 7.455, 6.604], [1.114, 6.364, 7.498], [6.284, 1.548, 8.983], [2.072, 2.208, 9.086], [2.573, 7.153, 5.468], [4.028, 4.717, 9.09], [5.128, 5.672, 8.437], [0.248, 3.541, 10.464], [10.142, 7.982, 9.685], [6.64, 1.864, 7.418], [7.368, 5.939, 6.348], [1.472, 5.922, 17.135], [0.074, 10.197, 11.692], [0.621, 5.489, 12.161], [8.575, 8.816, 13.241], [9.496, 8.738, 6.676], [3.752, 9.564, 6.02], [1.523, 3.654, 6.976], [5.638, 1.636, 12.377], [0.566, 2.139, 9.709], [4.542, 4.15, 10.497], [0.493, 5.216, 5.28], [8.537, 5.059, 12.399], [6.892, 3.44, 7.141], [0.319, 2.897, 13.119], [9.544, 8.254, 8.237], [1.056, 6.641, 5.906], [9.508, 6.689, 10.397], [9.908, 9.302, 10.531], [0.489, 1.076, 10.929], [3.296, 7.754, 7.885], [2.926, 1.389, 6.759], [8.011, 1.134, 7.02], [9.38, 10.211, 12.809], [3.952, 4.169, 12.011], [10.473, 7.84, 5.723], [5.292, 7.533, 5.988], [9.605, 1.288, 6.992], [10.063, 10.273, 6.61], [5.396, 0.366, 9.677], [0.107, 3.94, 6.272], [7.954, 8.522, 6.133], [10.096, 2.412, 5.884], [6.131, 6.822, 17.33], [2.004, 0.78, 19.169], [1.163, 7.236, 19.738], [1.906, 4.026, 22.903], [8.625, 0.525, 24.285], [8.099, 4.092, 16.908], [4.624, 7.531, 22.709], [3.379, 0.527, 24.294], [6.04, 2.277, 23.184], [6.566, 2.438, 21.046], [0.211, 9.027, 19.039], [2.355, 0.582, 17.162], [9.876, 4.029, 22.698], [9.281, 2.684, 20.349], [9.875, 0.528, 22.702], [4.675, 2.281, 24.661], [6.463, 9.045, 20.935], [4.624, 0.531, 22.706], [0.792, 5.777, 23.184], [7.318, 2.583, 15.867], [3.054, 0.759, 15.274], [4.801, 5.936, 16.973], [9.873, 7.528, 22.699], [1.905, 7.529, 22.904], [4.024, 10.017, 17.576], [9.923, 2.28, 24.658], [7.483, 9.278, 24.708], [7.482, 5.773, 24.713], [5.257, 9.112, 19.021], [6.039, 9.277, 23.186], [1.887, 7.503, 14.688], [9.765, 3.971, 18.052], [2.232, 2.278, 24.72], [7.65, 7.355, 20.599], [0.414, 2.341, 19.128], [4.0, 2.07, 20.625], [2.233, 9.278, 24.719], [9.065, 8.74, 20.168], [3.377, 7.528, 24.296], [7.154, 0.527, 22.893], [4.625, 4.035, 22.709], [1.904, 0.528, 22.906], [1.336, 9.367, 21.026], [0.792, 2.277, 23.188], [3.942, 9.51, 20.556], [5.425, 2.457, 19.207], [6.59, 5.694, 21.162], [9.924, 9.274, 24.659], [8.628, 7.524, 24.285], [7.873, 4.073, 20.641], [7.481, 2.275, 24.707], [2.757, 0.542, 20.952], [2.838, 7.681, 20.732], [0.791, 9.277, 23.187], [0.164, 5.768, 18.738], [7.155, 4.027, 22.894], [9.983, 0.491, 18.878], [1.304, 9.372, 17.254], [6.213, 0.512, 18.816], [7.151, 7.525, 22.901], [3.377, 4.027, 24.295], [9.923, 5.775, 24.656], [8.628, 4.025, 24.283], [9.011, 5.762, 20.12], [1.396, 2.296, 21.111], [4.674, 5.778, 24.67], [7.04, 3.694, 18.809], [2.231, 5.778, 24.715], [2.954, 3.916, 20.846], [2.814, 5.803, 21.356], [9.882, 7.486, 17.915], [4.676, 9.28, 24.665], [6.037, 5.775, 23.192], [2.516, 7.437, 12.541], [4.492, 2.224, 17.376], [6.534, 7.341, 18.908], [5.162, 0.678, 13.601], [3.136, 7.759, 16.624], [3.804, 7.592, 18.999], [9.631, 7.522, 12.854], [2.768, 1.081, 13.131], [8.16, 0.489, 20.482], [9.193, 4.677, 15.349], [1.439, 2.387, 17.283], [10.036, 6.973, 15.529], [4.245, 4.175, 19.326], [3.096, 4.213, 17.339], [5.61, 0.72, 16.009], [4.754, 2.997, 12.81], [8.549, 3.116, 13.656], [7.431, 6.008, 16.83], [5.713, 8.344, 16.866], [1.529, 4.233, 19.403]]}, "structure_after_r2SCAN": {"cell_angstrom": [10.5, 10.5, 30.0], "elements": "Si Si O O Si O Si O Si Si O O O O O O Si O O Si O O Si O O O O O Si O O O O Si O O Si Si O O Si O Si Si O O Si Si O O O O O O Si O O O O O O O Si O O Si O Si Si O O Si O O O Hf Hf O Hf Hf O Hf Hf O O O O O O Hf O O O O O O O O O Hf Hf O O O Hf Hf O O O Hf O O O O Hf O Hf O O Hf Hf O Hf Hf Hf Hf O O O O O Hf O Hf O O O O O Hf O O O Hf La O O O La O O La Ac O O Ac O La La O La O O O", "tags": "10101111000111100010000110110000000110011110001110101001110001100001000111221222111212212211122122212112111212222121112212112121112222112121112211111111111111111111", "positions_angstrom": [[0.799, 3.897, 11.931], [3.743, 7.962, 6.32], [7.142, 8.626, 12.395], [6.683, 7.696, 8.215], [9.508, 6.164, 11.906], [1.281, 7.787, 9.711], [5.941, 8.394, 11.322], [2.711, 5.633, 9.405], [7.82, 4.75, 7.373], [2.595, 2.684, 7.65], [5.491, 1.182, 6.487], [1.399, 9.728, 12.356], [2.389, 3.497, 11.882], [7.076, 1.877, 12.27], [6.184, 9.584, 10.21], [7.615, 5.301, 8.892], [2.109, 6.927, 8.63], [10.08, 1.79, 8.486], [6.216, 6.93, 10.598], [6.416, 6.373, 9.1], [4.412, 10.348, 8.449], [3.906, 3.559, 7.969], [4.159, 0.345, 6.912], [8.396, 8.811, 14.781], [4.47, 8.452, 11.933], [9.396, 4.462, 7.21], [3.794, 5.539, 12.736], [4.722, 1.068, 11.018], [6.806, 7.455, 6.604], [1.114, 6.364, 7.498], [6.284, 1.548, 8.983], [2.072, 2.208, 9.086], [2.573, 7.153, 5.468], [4.028, 4.717, 9.09], [5.128, 5.672, 8.437], [0.218, 3.563, 10.428], [10.136, 7.99, 9.681], [6.64, 1.864, 7.418], [7.368, 5.939, 6.348], [1.166, 5.948, 17.089], [0.029, 10.212, 11.664], [0.571, 5.532, 12.125], [8.502, 8.869, 13.212], [9.496, 8.738, 6.676], [3.752, 9.564, 6.02], [1.523, 3.654, 6.976], [5.545, 1.594, 12.397], [0.563, 2.154, 9.706], [4.525, 4.145, 10.5], [0.493, 5.216, 5.28], [8.499, 5.051, 12.341], [6.892, 3.44, 7.141], [0.249, 2.961, 13.098], [9.544, 8.254, 8.237], [1.056, 6.641, 5.906], [9.471, 6.709, 10.372], [9.897, 9.333, 10.484], [0.494, 1.097, 10.932], [3.296, 7.754, 7.885], [2.926, 1.389, 6.759], [8.011, 1.134, 7.02], [9.317, 10.247, 12.749], [3.905, 4.163, 12.003], [10.473, 7.84, 5.723], [5.292, 7.533, 5.988], [9.605, 1.288, 6.992], [10.063, 10.273, 6.61], [5.389, 0.371, 9.676], [0.107, 3.94, 6.272], [7.954, 8.522, 6.133], [10.096, 2.412, 5.884], [5.855, 6.857, 17.275], [1.769, 0.887, 19.108], [0.871, 7.253, 19.686], [1.621, 4.054, 22.854], [8.34, 0.553, 24.236], [7.802, 4.1, 16.869], [4.339, 7.559, 22.66], [3.094, 0.556, 24.245], [5.755, 2.305, 23.135], [6.269, 2.474, 20.998], [-0.096, 9.02, 18.972], [2.087, 0.63, 17.114], [9.591, 4.058, 22.65], [8.986, 2.718, 20.299], [9.59, 0.556, 22.654], [4.39, 2.309, 24.612], [6.171, 9.067, 20.892], [4.34, 0.559, 22.658], [0.507, 5.806, 23.136], [7.083, 2.547, 15.85], [2.832, 0.76, 15.233], [4.509, 5.992, 16.931], [9.588, 7.557, 22.65], [1.62, 7.558, 22.855], [3.732, 10.025, 17.562], [9.638, 2.308, 24.61], [7.198, 9.306, 24.659], [7.197, 5.801, 24.664], [4.975, 9.14, 19.004], [5.754, 9.306, 23.138], [1.78, 7.498, 14.623], [9.458, 3.986, 18.025], [1.947, 2.306, 24.671], [7.359, 7.371, 20.546], [0.11, 2.372, 19.069], [3.717, 2.114, 20.619], [1.948, 9.306, 24.67], [8.774, 8.752, 20.121], [3.092, 7.556, 24.247], [6.869, 0.555, 22.844], [4.34, 4.063, 22.66], [1.62, 0.556, 22.857], [1.061, 9.396, 20.971], [0.507, 2.305, 23.139], [3.652, 9.551, 20.523], [5.106, 2.498, 19.167], [6.291, 5.719, 21.118], [9.639, 9.302, 24.61], [8.343, 7.552, 24.236], [7.57, 4.099, 20.581], [7.196, 2.303, 24.659], [2.46, 0.582, 20.898], [2.537, 7.712, 20.685], [0.506, 9.305, 23.138], [-0.133, 5.785, 18.692], [6.87, 4.056, 22.845], [9.731, 0.506, 18.849], [1.036, 9.41, 17.221], [5.911, 0.548, 18.759], [6.866, 7.554, 22.852], [3.092, 4.055, 24.246], [9.638, 5.803, 24.607], [8.343, 4.053, 24.235], [8.707, 5.788, 20.076], [1.1, 2.329, 21.073], [4.389, 5.806, 24.622], [6.727, 3.725, 18.752], [1.946, 5.806, 24.666], [2.643, 3.95, 20.779], [2.484, 5.83, 21.321], [9.578, 7.491, 17.867], [4.391, 9.308, 24.616], [5.752, 5.803, 23.143], [2.493, 7.43, 12.524], [4.164, 2.23, 17.346], [6.257, 7.366, 18.85], [5.02, 0.649, 13.607], [2.892, 7.822, 16.614], [3.539, 7.611, 18.991], [9.526, 7.547, 12.82], [2.641, 1.113, 13.098], [7.86, 0.513, 20.434], [8.941, 4.655, 15.34], [1.114, 2.412, 17.198], [9.869, 6.989, 15.476], [3.927, 4.197, 19.263], [2.776, 4.235, 17.251], [5.391, 0.694, 16.036], [4.668, 2.968, 12.804], [8.452, 3.121, 13.653], [7.128, 6.013, 16.766], [5.459, 8.394, 16.819], [1.229, 4.257, 19.343]]}, "run_times": ["melt and quench of 2 cells with the learned potential PET-MAD, 64 runs (164 atoms): 1,995 to 6,386 s each on 4 vCPUs (AMD EPYC, Intel Xeon).", "r²SCAN relaxation, 128 runs (164 atoms): 280 to 3,078 s each on 16 vCPUs (AMD EPYC, Intel Xeon).", "HSE06 single point, 4 runs (164 atoms): 790 to 1,304 s each on 16 vCPUs (AMD EPYC, Intel Xeon)."]}